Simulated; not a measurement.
{"formula": "Na2PdF6", "space_group": "P321", "property": "electric field gradients and quadrupole couplings", "method": {"name": "r²SCAN", "program": "dft", "known_error": "In our tests on 74 crystals, 83 quadrupole couplings of various elements lay typically 10% from the measured ones, and within 25% four times in five, though small ones can be far off."}, "notes": ["The gradients are for atoms at rest. Vzz is the tensor's principal value of largest size. A coupling is the size of eQVzz/h, for the isotope's tabulated quadrupole moment Q (Stone, IAEA, INDC(NDS)-0833, 2021). A site's number counts its element's sites in the structure's order.", "The remaining notes are on the crystal's structure and ground state.", "In our tests on compounds of Rh, Ir, Pd, Pt or Au with oxygen or a halogen, the gap in r²SCAN was typically 30 to 50% narrower than HSE06's, which may itself be too wide."], "caution": "Some of these results are doubtful; see the notes after them.", "values": {"sites": {"Na1": {"Vzz_1e21_V_per_m2": -0.21, "asymmetry": 0.87, "Vzz_axis": "at 55° to its shortest bond (to F)", "isotope": "23Na", "quadrupole_coupling_size_MHz": 0.536, "highest_NQR_line_MHz": 0.3}, "Na2": {"Vzz_1e21_V_per_m2": 0.27, "asymmetry": 0.84, "Vzz_axis": "at 78° to its shortest bond (to F)", "isotope": "23Na", "quadrupole_coupling_size_MHz": 0.67, "highest_NQR_line_MHz": 0.372}, "Pd1": {"Vzz_1e21_V_per_m2": null}, "Pd2": {"Vzz_1e21_V_per_m2": null}, "F1": {"Vzz_1e21_V_per_m2": 21.3, "asymmetry": 0.09}, "F2": {"Vzz_1e21_V_per_m2": 21.7, "asymmetry": 0.1}, "F3": {"Vzz_1e21_V_per_m2": 21.5, "asymmetry": 0.1}}}, "structure": {"cell": {"a": 9.215, "c": 5.134}, "sites": [["Na", "3e", 0.3691, 0, 0], ["Na", "3f", 0.7034, 0, 0.5], ["Pd", "1a", 0, 0, 0], ["Pd", "2d", "1/3", "2/3", 0.5038], ["F", "6g", 0.0931, 0.1993, 0.7927], ["F", "6g", 0.1368, 0.5871, 0.7161], ["F", "6g", 0.221, 0.469, 0.2922]], "relaxed_in": "r²SCAN", "starting_structure": "a calculated one from the Materials Project"}, "ground_state": {"method": "r²SCAN", "program": "dft", "energy_above_hull_meV_per_atom": 0, "magnetic_order": "none"}, "notes_on_the_results": {"notes": ["In 10²¹ V/m², Vzz comes out as −0.8 (asymmetry 0.00) at Pd1 and −0.5 (asymmetry 0.00) at Pd2. That isn't given as a value, since it's what is left of large parts that cancel, on which our codes have disagreed.", "Where the asymmetry is near 1, Vzz's sign and axis say little."]}, "run_times": {"this_property": ["r²SCAN single point with electric field gradients (27 atoms, 128 k-points): 18 s on 16 vCPUs (Intel Xeon)."]}}